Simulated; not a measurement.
{"formula": "Ca3AuAl3Sn2", "space_group": "P-62m", "property": "Bader charges", "method": {"name": "r²SCAN, with Bader's analysis of the density", "program": "our DFT code", "known_error": "In our tests on over 100 crystals, our DFT code's and VASP's mean charges of an element differed by 0.01 e in the median, and by about 0.3 e at most, in perchlorates, where our DFT code's match a calculation with all the electrons."}, "notes": ["A Bader charge is not an oxidation state: in a salt it's usually smaller, and in an alloy it also counts how the atoms share the space.", "Our own script averages the atoms' charges, and gives any maximum of the density on a bond between two like atoms of a non-metal or metalloid to those atoms.", "Electrons between the atoms, as in an electride, count as an atom's unless the density has a maximum there.", "The values leave out spin–orbit coupling."], "structure": {"cell": {"a": 7.298, "c": 4.494}, "sites": [["Ca", "3f", 0.4145, 0, 0], ["Au", "1a", 0, 0, 0], ["Al", "3g", 0.7744, 0, 0.5], ["Sn", "2d", "1/3", "2/3", 0.5]], "relaxed_in": "r²SCAN", "starting_structure": "a calculated one from the Alexandria database"}, "values": {"mean_charges_e": {"Ca": 1.35, "Au": -2.69, "Al": 0.78, "Sn": -1.85}, "mean_basin_volumes_Å3": {"Ca": 14.1, "Au": 36.9, "Al": 16.4, "Sn": 39.4}}, "ground_state": {"method": "r²SCAN", "program": "our DFT code", "energy_above_hull_meV_per_atom": 16, "magnetic_order": "none"}, "run_times": {"this_property": ["Our DFT code, r²SCAN single point with Bader charges (9 atoms, 539 k-points): 27 s on 4 vCPUs (AMD EPYC)."]}}